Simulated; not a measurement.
{"title": "Selective deposition: MoF₆ [molybdenum hexafluoride] on a layer of the inhibitor Hacac [acetylacetone (enol)] on bare Mo(110)", "layer": {"each_molecule_binds_by": "Hacac → C₅H₇O₂* + ½ H₂", "molecules_in_the_full_cell": 5, "molecules_per_nm2": 3.3, "note": "The layer is taken as given here, whether or not it would form and last at a process's temperature."}, "notation": "A star marks what is bound to the surface, and an inhibitor's group is written as its formula in square brackets.", "series": [{"series": "Selective deposition: MoF₆ [molybdenum hexafluoride] on a layer of Hacac [acetylacetone (enol)] on each surface", "what_changes": "the surface"}, {"series": "Selective deposition: each precursor on a layer of Hacac [acetylacetone (enol)] on bare Mo(110)", "what_changes": "the precursor"}, {"series": "Selective deposition: MoF₆ [molybdenum hexafluoride] on a layer of each inhibitor on bare Mo(110)", "what_changes": "the inhibitor"}], "method": {"slab": "The slab was cut from the bulk crystal, with 4 atomic layers. The lowest 2 are held at the bulk's places. Its pattern was then repeated in a wider cell. Learned potentials proposed the layer's packing. For this record DFT relaxed all but the 44 held atoms of the slab's 158 (Mo₈₈C₂₅H₃₅O₁₀), in a periodic cell of 12.96 by 13.34 Å at 117° (1.54 nm²) that is 27.5 Å high. Those atoms and that height are the full layer's.", "dft": "Plane-wave PAW DFT, with a cutoff of 570 eV (around which the plane waves fade out), a 2×2 mesh of k-points shifted from Γ by 0.5 and 0.5 of a step, Gaussian smearing of 0.2 eV and a dipole correction. Each gas is one molecule in a box, at the same cutoff. Structures were converged on r²SCAN+rVV10's own forces, to 0.05 eV/Å, or at worst 0.1, unless a doubt says otherwise, by our optimiser, in which a learned potential only chooses the next point. Each energy is then a single point with a search for lower electronic states, magnetic ones included. The values in optB88-vdW and rev-vdW-DF2 are such single points on r²SCAN+rVV10's structures, and not those methods' own minima or saddles.", "search": "The structures were proposed by the potential PET-MAD (PET-MAD-S 1.6, learned from r²SCAN without spin), with D3(BJ) added. For binding, the whole precursor was dropped on the layer from up to 32 starts, and the lowest were briefly annealed with the layer. A reaction's own start counts as bound too, unless the potential's way in to it has a hump that would hinder it. A lower start behind such a hump is noted, or listed as a reaction if it binds by over 1.8 eV. Each search's energies count from the lowest, in DFT, of a few forms of the layer alone, among them any lower one that it had itself made. These reactions were searched, unless a note says otherwise: the sort that is fastest on the clean face and up to two others, at the roomiest places that the layer leaves, and the likeliest of a few sorts of attack on the inhibitor. For each, the precursor was lowered into the layer from up to 32 starts, held with its bonds half made, and annealed. The lowest structures were climbed to saddles, or scanned along those bonds. Where the top was low, the precursor was also drawn back out by stages, to look for a higher point on its way in. DFT then converged the best path's top and its products, but didn't follow the path between them. A saddle has a negative curvature in DFT along the reacting bonds, and may have soft unstable motions besides. Where none was reached, the top is a structure that springs held, without the springs' energy, which can lie above or below the true saddle. Where the way in has a top too, the values are for the one whose free energy at 500 K is estimated to be higher, and each rate takes whichever is higher by its own method and temperature. A second learned potential also annealed some of the best structures, and its structure is used where DFT found that clearly lower. A lower pose or path, or another reaction altogether, may exist.", "warnings": "The optimiser's points go through the program's interface for dynamics, which can warn of a trajectory's energy whenever the search jumps to an unrelated structure. A real change of electronic state at a given structure shows against its single point, and is then listed as a doubt.", "states": "All of these are r²SCAN+rVV10's, unless a key names another method. An atom's number is its place in the cell, and a bonded neighbour is any atom within about 1.3 times the sum of the covalent radii, which at a saddle can be a mere contact. Energies count from the surface before the step, with any arriving gas far away. Atoms' moments are Hirshfeld's. The dipole is the whole cell's, and is positive where its positive end is on top. The room above a site is the mean distance to the inhibitors' nearest heavy atom from points 1.5, 3 and 4.5 Å above it, each counted up to 6 Å. Positions are those of the precursor and the atoms that hold it, with the vacuum along +z.", "rates": "Rates are by transition-state theory, from each named method's energies on r²SCAN+rVV10's structures, with a value for each temperature. The spread is the range of the methods' logarithms. rev-vdW-DF2 and optB88-vdW are close kin, so their agreement shows little. Gases are ideal, with their translation, rigid rotation, symmetry number and spin. Vibrations from the clean face are r²SCAN+rVV10's harmonic ones for the same sort of state without the inhibitor, so they leave out any entropy that crowding takes. Estimated vibrations come from a rule of ours, which turns a gas's rigid motions into soft vibrations and is fitted to calculated ones, so their prefactors are only typical ones. On 919 calculated states, most of them outside that fit, it misses the free energy's thermal part by 12% on average (about 13-fold in a rate at 280 °C), and by far more with bulky ligands, so it's shifted to match a like calculated state where there is one. Every site is taken to cover 0.2 nm², to match the calculated one, to ignore its neighbours and to trap each molecule that strikes it while it's empty. Desorption follows from that by detailed balance. “At once” marks a constant over kT/h, about 10¹³ s⁻¹, where this theory fails and no spread is given. A reaction's rate is how fast an unreacted site is converted for good, if that were its only reaction. A product can fall back until its by-product leaves, or until a further step uses it up, which is assumed to take a second. Only the time that a site spends unreacted is counted, so a rate can exceed that step's. The rate includes the wait for a molecule, so it can't exceed the collisions, and methods that all reach that limit may still differ on the barrier. Tunnelling, other conformers and a weakly bound molecule's free gliding are left out, so the spread isn't the whole error. These are single steps on an ideal face, and not rates of growth."}, "known_errors": ["This method's transition states missed our check against measurements: r²SCAN+rVV10 put 18 of 19, mostly of small molecules on silicon and metals, lower against the gas than experiments do, and was off by 0.38 eV on average (76% of their mean size, or 3.7 decades in a rate at 250 °C), and rev-vdW-DF2 by 0.30 eV (59%). A second check judged r²SCAN+rVV10's mean errors by pass marks that we fixed beforehand. Its measurements are mostly of small molecules, and its desorptions mostly of weakly bound ones, near 200 K. The 55 free-energy barriers to desorption from metals were 22% off, mostly too high, which passes, but is no better than guessing one value for all (rev-vdW-DF2 was 30% off, mostly too low, and misses). Without Au and Ag r²SCAN+rVV10's error is 32%, which would miss. The 31 on bare oxides and graphite were 18% off, which passes (rev-vdW-DF2 was 29% off, and misses). The 20 prefactors of desorption were 1.5 decades off, mostly too high, which only just passes, but is no better than guessing one value for all. The 16 free-energy barriers to a first reaction on metals were 26% off, mostly too low, which misses (rev-vdW-DF2 was 26% off, mostly too low, and misses). The 14 free-energy barriers to a layer's decomposition on metals were 51% off, mostly too high, which misses, and is no better than guessing one value for all (rev-vdW-DF2 was 50% off, and misses). The worst was four times too high, in a perfect layer that left its fragments no free site, and 3 more layers gave no value. The 10 chances that a precursor reacts at a collision were 4.2 decades off, too high in 8, which misses, and is no better than guessing one value for all (rev-vdW-DF2 was 4.0 decades off, too high in 8, and misses). About half of those references are our estimates from the dose that saturates a face, whereas the calculation is for its best site. The 12 chances that H₂ or CH₄ reacts at a collision with a metal were 1.6 decades off, too high in 12, which passes (rev-vdW-DF2 was 1.0 decades off, too high in 10, and passes). The 43 full layers' densities were 27% off, which misses. On metals the outcome was right for 42 of 43 molecules that react on heating, and 18 of 27 that leave whole, which misses. Another 5 of its slowest cases hadn't ended. No rate was checked for a precursor of Mo, Ru or Hf, on a native oxide, or for any precursor on a layer.", "The layer is one packing in a small periodic cell, on an ideal slab, and a missing molecule repeats in every cell. A real layer has a range of gaps, and boundaries and dirt, and can spread aside to make room. A co-reactant can also change it, as by hydrolysing a silane's remaining ligands. So these numbers don't say whether a real film grows. No barrier in a layer has been checked against a measurement.", "Forty cases on layers were searched again, from another seed and with twice the effort. In r²SCAN+rVV10, 76 bound states moved by 0.06 eV on average (5% of the binding), and three were lower by 0.2 to 0.9 eV. 126 reactions' tops moved by 0.15 eV (13% of their mean distance from the gas's level): 12 were lower by 0.2 to 1.3 eV, and 14 higher by 0.2 to 1.0. So the fastest rate at 250 °C moved over a hundredfold on 17 of 75 faces. Both searches share their potentials and their rules for sites, and can miss the same path.", "Outside the rates, energies are electronic ones, extrapolated to no smearing, with no zero-point, thermal or entropy terms and no spin–orbit coupling. They hold for this slab and coverage, and the slab's size wasn't varied for this case.", "These are calculated steps on ideal slabs, and no forecast of whether or where a film grows, even where the methods agree. A rule that we built on such steps called 22 of 50 published cases of selective deposition rightly (44%), where always saying “no selectivity” gets 25."], "on_the_full_layer": {"the_layer_alone": {"room_above_the_roomiest_site_Å": 2.3, "work_function_eV": 3.09, "dipole_e_Å": 1.48}, "binding": {"doubts": ["Some of these results are doubtful; see the notes after them."], "value": {"quantity": "adsorption energy of the whole precursor, which is negative where it binds", "eV": {"r²SCAN+rVV10": -1.69, "optB88-vdW": -1.59, "rev-vdW-DF2": -1.38}, "agreement": "The slab's 3 methods with dispersion agree on the sign, and span 0.31 eV, or 18% of r²SCAN+rVV10's value."}, "held_by": "the charge that it has traded with the surface, with no bond or hydrogen bond, going by distances", "shortest_distances_Å": {"its F to an inhibitor's H": 2.06}, "height_of_its_Mo_above_the_undisturbed_layer's_highest_heavy_atom_Å": 2.1, "bader_charge_of_the_bound_molecule_e": -0.85, "notes_on_the_results": {"doubts": ["The bound precursor is partly or wholly an ion, with no bond to the face or the layer. Such ions repel, so this binding holds only for about one to a cell, and doesn't show that they would fill the sites. No hybrid checked that transfer of charge, which semilocal functionals tend to overstate."]}}, "reactions": [{"sort": "a reaction in which its Mo–F bond parts", "equation": "MoF₆ → its products* (Mo–F parted)", "outcome": "DFT converged a saddle, which in the learned potential leads from the whole precursor to the products.", "doubts": ["Some of these results are doubtful; see the notes after them."], "values": [{"quantity": "energy of the saddle, from the layer and the gas apart", "eV": {"r²SCAN+rVV10": -1.48, "optB88-vdW": -0.67, "rev-vdW-DF2": -0.23}, "agreement": "The slab's 3 methods with dispersion agree on the sign, and span 1.25 eV, or 84% of r²SCAN+rVV10's value."}, {"quantity": "barrier, from the bound precursor to the saddle", "eV": {"r²SCAN+rVV10": 0.21, "optB88-vdW": 0.92, "rev-vdW-DF2": 1.15}, "agreement": "The slab's 3 methods with dispersion span 0.94 eV, or 448% of r²SCAN+rVV10's value."}, {"quantity": "reaction energy with all the products on the surface, from the layer and the gas apart", "eV": {"r²SCAN+rVV10": -1.91, "optB88-vdW": -0.97, "rev-vdW-DF2": -0.65}, "agreement": "The slab's 3 methods with dispersion agree on the sign, and span 1.26 eV, or 66% of r²SCAN+rVV10's value."}], "states": [{"state": "the reaction's top", "energy_eV": -1.48, "lengths_Å": {"Mo159–F162": 2.57, "F162–Mo73": 3.19, "Mo159–Mo85": 3.52, "Mo159–F160": 2.04}, "height_of_its_Mo_above_the_undisturbed_layer's_highest_heavy_atom_Å": -0.6, "bonded_neighbours_Å": {"Mo73": "O151 2.18, 10 Mo at 2.59 to 3.18", "Mo85": "F163 2.16, O105 2.50, 10 Mo at 2.60 to 3.15", "Mo159": "F165 1.88, F161 1.90, F164 1.93, F160 2.04, F163 2.16, O105 2.10", "F162": "Mo74 1.99"}, "bader_charges_e": {"Mo73": 0.29, "Mo85": 0.33, "Mo159": 2.47, "F162": -0.72}, "moments_muB": {"cell": 2.06, "Mo73": 0.0, "Mo85": 0.0, "Mo159": 1.67, "F162": 0.01}, "work_function_eV": 3.85, "dipole_e_Å": 0.83}, {"state": "the products on the surface", "energy_eV": -1.91, "lengths_Å": {"Mo159–F162": 3.84, "F162–Mo73": 2.22, "Mo159–Mo85": 3.59, "Mo159–F160": 2.11}, "height_of_its_Mo_above_the_undisturbed_layer's_highest_heavy_atom_Å": -0.6, "bonded_neighbours_Å": {"Mo73": "O151 2.21, O119 2.40, F162 2.22, 10 Mo at 2.72 to 3.21", "Mo85": "F163 2.18, 10 Mo at 2.53 to 3.22", "Mo159": "F165 1.91, F161 1.92, F164 1.93, F163 2.10, F160 2.11, O105 2.00", "F162": "Mo74 2.11, Mo73 2.22, Mo70 2.31"}, "bader_charges_e": {"Mo73": 0.54, "Mo85": 0.25, "Mo159": 2.39, "F162": -0.73}, "moments_muB": {"cell": 2.11, "Mo73": 0.0, "Mo85": 0.01, "Mo159": 1.79, "F162": 0.0}, "work_function_eV": 3.91, "dipole_e_Å": 0.78}], "positions_Å": {"the reaction's top": "Mo73 1.13 8.04 12.56; Mo74 0.76 5.47 12.62; Mo79 -1.80 4.94 12.71; Mo80 2.94 3.22 12.75; Mo85 0.40 2.70 12.56; O105 -1.08 2.43 14.55; Mo159 -0.08 3.66 15.91; F160 -1.33 4.85 14.82; F161 0.96 4.79 17.04; F162 1.02 5.59 14.59; F163 1.40 3.10 14.43; F164 -1.57 3.72 17.13; F165 0.52 2.10 16.78"}, "notes_on_the_results": {"doubts": ["The search moved inhibitors by up to 3.9 Å across the face, and the energies include that. No barrier to those moves was calculated, so the layer may block more than this shows."]}}, {"sort": "scission of its Mo–F bond", "equation": "MoF₆ → MoF₅* + F*", "outcome": "DFT converged a saddle, which in the learned potential leads from the whole precursor to the products. On the way in between the inhibitors, the potential found no hump that lay above both its own top of the reaction and a level 1.1 eV under the gas.", "doubts": ["Some of these results are doubtful; see the notes after them."], "values": [{"quantity": "energy of the saddle, from the layer and the gas apart", "eV": {"r²SCAN+rVV10": -0.09, "optB88-vdW": 0.22, "rev-vdW-DF2": 0.53}, "agreement": "The slab's 3 methods with dispersion disagree on the sign, and span 0.62 eV, about a value near zero."}, {"quantity": "barrier, from the bound precursor to the saddle", "eV": {"r²SCAN+rVV10": 1.6, "optB88-vdW": 1.8, "rev-vdW-DF2": 1.91}, "agreement": "The slab's 3 methods with dispersion span 0.31 eV, or 19% of r²SCAN+rVV10's value."}, {"quantity": "that top less the same reaction's on the clean face, each from its own reactants apart, in its own cell and at its own best site, which needn't be the same one", "eV": {"r²SCAN+rVV10": 3.29, "optB88-vdW": 2.96, "rev-vdW-DF2": 3.08}, "agreement": "The slab's 3 methods with dispersion agree on the sign, and span 0.33 eV, or 10% of r²SCAN+rVV10's value."}, {"quantity": "reaction energy with all the products on the surface, from the layer and the gas apart", "eV": {"r²SCAN+rVV10": -1.72, "optB88-vdW": -1.38, "rev-vdW-DF2": -1.15}, "agreement": "The slab's 3 methods with dispersion agree on the sign, and span 0.57 eV, or 33% of r²SCAN+rVV10's value."}], "states": [{"state": "the reaction's top", "energy_eV": -0.09, "lengths_Å": {"Mo159–F160": 2.39, "F160–Mo67": 2.47}, "height_of_its_Mo_above_the_undisturbed_layer's_highest_heavy_atom_Å": 1.1, "bonded_neighbours_Å": {"Mo67": "O91 2.06, F160 2.47, 10 Mo at 2.51 to 3.34, C90 2.65", "Mo159": "F161 1.85, F163 1.86, F164 1.87, F162 1.91, F165 1.91, F160 2.39", "F160": "Mo159 2.39, Mo67 2.47"}, "bader_charges_e": {"Mo67": 0.57, "Mo159": 2.74, "F160": -0.78}, "moments_muB": {"cell": 1.36, "Mo67": 0.01, "Mo159": 1.1, "F160": 0.01}, "work_function_eV": 4.66, "dipole_e_Å": 0.14}, {"state": "the products on the surface", "energy_eV": -1.72, "lengths_Å": {"Mo159–F160": 5.1, "F160–Mo67": 2.07}, "height_of_its_Mo_above_the_undisturbed_layer's_highest_heavy_atom_Å": 2.1, "bonded_neighbours_Å": {"Mo67": "F160 2.07, O91 2.08, C90 2.40, 10 Mo at 2.59 to 3.25", "Mo159": "F161 1.83, F164 1.85, F163 1.87, F162 1.94, F165 1.95", "F160": "Mo67 2.07, Mo83 2.16"}, "bader_charges_e": {"Mo67": 0.65, "Mo159": 2.61, "F160": -0.73}, "moments_muB": {"cell": 1.67, "Mo67": 0.0, "Mo159": 1.35, "F160": 0.0}, "work_function_eV": 4.65, "dipole_e_Å": 0.16}], "notes_on_the_results": {"doubts": ["Its product has a MoF₅ with no bond to the face or the layer. Whether that would stay wasn't calculated."]}}, {"sort": "an attack at the O that anchors the inhibitor, with a ligand going to the face's Mo", "equation": "[C₅H₇O₂]* + MoF₆ → F* + [C₅H₇O₂]MoF₅*", "outcome": "DFT converged a saddle, which in the learned potential leads from the whole precursor to the products. On the way in between the inhibitors, the potential found no hump that lay above both its own top of the reaction and a level 1.1 eV under the gas.", "values": [{"quantity": "energy of the saddle, from the layer and the gas apart", "eV": {"r²SCAN+rVV10": 1.01, "optB88-vdW": 1.27, "rev-vdW-DF2": 1.55}, "agreement": "The slab's 3 methods with dispersion agree on the sign, and span 0.54 eV, or 53% of r²SCAN+rVV10's value."}, {"quantity": "barrier, from the bound precursor to the saddle", "eV": {"r²SCAN+rVV10": 2.7, "optB88-vdW": 2.86, "rev-vdW-DF2": 2.93}, "agreement": "The slab's 3 methods with dispersion span 0.23 eV, or 9% of r²SCAN+rVV10's value."}, {"quantity": "reaction energy with all the products on the surface, from the layer and the gas apart", "eV": {"r²SCAN+rVV10": -0.96, "optB88-vdW": -0.74, "rev-vdW-DF2": -0.47}, "agreement": "The slab's 3 methods with dispersion agree on the sign, and span 0.49 eV, or 51% of r²SCAN+rVV10's value."}], "states": [{"state": "the reaction's top", "energy_eV": 1.01, "lengths_Å": {"Mo159–O105": 2.18, "Mo159–F160": 2.22, "F160–Mo84": 2.48}, "height_of_its_Mo_above_the_undisturbed_layer's_highest_heavy_atom_Å": 0.7, "bonded_neighbours_Å": {"Mo84": "O123 2.24, F160 2.48, 10 Mo at 2.52 to 3.23", "O105": "C104 1.27, Mo159 2.18", "Mo159": "F165 1.87, F162 1.88, F161 1.88, F163 1.89, F164 1.91, F160 2.22, O105 2.18", "F160": "Mo159 2.22, Mo84 2.48"}, "bader_charges_e": {"Mo84": 0.37, "O105": -1.22, "Mo159": 2.89, "F160": -0.74}, "moments_muB": {"cell": 0.91, "Mo84": 0.0, "O105": 0.0, "Mo159": 0.74, "F160": 0.01}, "work_function_eV": 4.83, "dipole_e_Å": 0.0}, {"state": "the products on the surface", "energy_eV": -0.96, "lengths_Å": {"Mo159–O105": 2.06, "Mo159–F160": 4.53, "F160–Mo84": 2.07}, "height_of_its_Mo_above_the_undisturbed_layer's_highest_heavy_atom_Å": 1.6, "bonded_neighbours_Å": {"Mo84": "F160 2.07, O123 2.19, 10 Mo at 2.63 to 3.22", "O105": "C104 1.27, Mo159 2.06", "Mo159": "F164 1.86, F161 1.86, F163 1.87, F162 1.89, F165 1.91, O105 2.06", "F160": "Mo84 2.07, Mo75 2.13"}, "bader_charges_e": {"Mo84": 0.48, "O105": -1.21, "Mo159": 2.85, "F160": -0.71}, "moments_muB": {"cell": 1.14, "Mo84": 0.0, "O105": 0.0, "Mo159": 0.89, "F160": 0.0}, "work_function_eV": 4.87, "dipole_e_Å": -0.03}]}], "note_on_the_rates": "They have each molecule wait as the bound ion, whose coverage isn't known. For the gas meeting an empty site, which is an upper limit, the fastest has a log10 rate of 4.2 per site per second at 250 °C in r²SCAN+rVV10.", "rates": {"celsius": [250, 400, 550], "gas_pressure_Pa": 10, "log10_collisions_with_a_site_per_second": [4.2, 4.1, 4.1], "the_whole_molecule": {"vibrations": "estimated", "entropy_of_adsorption_J_per_mol_K_at_400_C_and_1_bar": -142, "desorption": {"log10_prefactor_per_second_at_400_C": 15.3, "arrhenius_activation_energy_eV_at_400_C": {"r²SCAN+rVV10": 1.54, "rev-vdW-DF2": 1.24, "optB88-vdW": 1.44}, "log10_rate_constant_per_second": {"r²SCAN+rVV10": [0.4, 3.8, 5.9], "rev-vdW-DF2": [3.4, 6.1, 7.7], "optB88-vdW": [1.4, 4.5, 6.5], "spread": [3.0, 2.3, 1.8]}}, "log10_share_of_sites_taken_if_it_did_not_react": {"r²SCAN+rVV10": [0.0, -0.2, -1.8], "rev-vdW-DF2": [-0.1, -1.9, -3.6], "optB88-vdW": [0.0, -0.5, -2.4], "spread": [0.1, 1.7, 1.8]}}, "reactions": [{"equation": "MoF₆ → its products* (Mo–F parted)", "note": "By r²SCAN+rVV10 at 250 °C its product mostly falls back, so its rate rests on the assumed further step, and would be higher if that is quicker.", "vibrations": "from the clean face and estimated", "over_its_transition_state_from_the_bound_molecule": {"log10_prefactor_per_second_at_400_C": 12.3, "arrhenius_activation_energy_eV_at_400_C": {"r²SCAN+rVV10": 0.23, "rev-vdW-DF2": 1.17, "optB88-vdW": 0.94}, "log10_rate_constant_per_second": {"r²SCAN+rVV10": [10.1, 10.6, 10.9], "rev-vdW-DF2": [1.1, 3.6, 5.2], "optB88-vdW": [3.2, 5.3, 6.6], "spread": [9.0, 7.0, 5.7]}}, "log10_reverse_rate_constant_per_second": {"r²SCAN+rVV10": [8.5, 9.5, 10.2], "rev-vdW-DF2": [8.7, 9.7, 10.3], "optB88-vdW": [9.8, 10.5, 11.0], "spread": [1.3, 1.0, 0.8]}, "log10_rate_of_first_reaching_its_product_per_site_per_second": {"r²SCAN+rVV10": [4.2, 4.1, 4.1], "rev-vdW-DF2": [1.0, 1.7, 1.6], "optB88-vdW": [3.2, 4.0, 3.8], "spread": [3.2, 2.4, 2.5]}, "log10_rate_per_site_per_second_if_it_were_the_only_reaction": {"r²SCAN+rVV10": [1.6, 0.9, -1.1], "rev-vdW-DF2": [-7.7, -8.0, -8.8], "optB88-vdW": [-6.5, -5.8, -6.8], "spread": [9.3, 8.9, 7.7]}}, {"equation": "MoF₆ → MoF₅* + F*", "note": "By r²SCAN+rVV10 at 400 °C its product mostly falls back, so its rate rests on the assumed further step, and would be higher if that is quicker.", "vibrations": "estimated", "over_its_transition_state_from_the_bound_molecule": {"log10_prefactor_per_second_at_400_C": 12.3, "log10_rate_constant_per_second": {"r²SCAN+rVV10": [-3.3, 0.2, 2.4], "rev-vdW-DF2": [-6.3, -2.2, 0.5], "optB88-vdW": [-5.2, -1.3, 1.2], "spread": [3.0, 2.4, 1.9]}}, "log10_rate_per_site_per_second_if_it_were_the_only_reaction": {"r²SCAN+rVV10": [-3.3, -0.7, -2.3], "rev-vdW-DF2": [-6.4, -4.5, -5.7], "optB88-vdW": [-5.2, -2.8, -4.3], "spread": [3.1, 3.8, 3.4]}}, {"equation": "[C₅H₇O₂]* + MoF₆ → F* + [C₅H₇O₂]MoF₅*, where the inhibitor's group is in square brackets", "note": "By r²SCAN+rVV10 at 550 °C its product mostly falls back, so its rate rests on the assumed further step, and would be higher if that is quicker.", "vibrations": "estimated", "over_its_transition_state_from_the_bound_molecule": {"log10_prefactor_per_second_at_400_C": 12.3, "log10_rate_constant_per_second": {"r²SCAN+rVV10": [-13.8, -8.0, -4.3], "rev-vdW-DF2": [-16.1, -9.8, -5.7], "optB88-vdW": [-15.4, -9.3, -5.3], "spread": [2.3, 1.8, 1.4]}}, "log10_rate_per_site_per_second_if_it_were_the_only_reaction": {"r²SCAN+rVV10": [-13.8, -8.2, -7.0], "rev-vdW-DF2": [-16.2, -11.7, -10.0], "optB88-vdW": [-15.4, -9.8, -8.4], "spread": [2.4, 3.5, 3.0]}}]}}, "run_times": ["annealing of the layer with the learned potential PET-MAD and D3(BJ), 2 runs (144 to 158 atoms): 335 to 1,003 s each on 16 vCPUs (AMD EPYC).", "search for the precursor's poses on the layer with the learned potential PET-MAD and D3(BJ), 2 runs (151 to 165 atoms): 471 to 771 s each on 16 vCPUs (AMD EPYC, Intel Xeon).", "search for the precursor's reaction in the layer with the learned potential PET-MAD and D3(BJ), 4 runs (151 to 165 atoms): 2,967 to 4,624 s each on 16 vCPUs (AMD EPYC).", "r²SCAN+rVV10 relaxation of a molecule in the DFT code, with the learned potential PET-MAD choosing the steps (7 atoms): 32 s on 8 vCPUs (AMD EPYC).", "r²SCAN+rVV10 single point of a molecule in the DFT code, with a search for lower electronic states (7 atoms): 32 s on 8 vCPUs (AMD EPYC).", "r²SCAN+rVV10 relaxation, with the learned potential PET-MAD choosing the steps, 16 runs (144 to 165 atoms): 147 to 2,952 s each on 16 vCPUs (AMD EPYC, Intel Xeon).", "anneals by molecular dynamics, and relaxations with a learned potential, and not DFT, 10 runs (151 to 165 atoms): 85 to 195 s each on one shared H100.", "a run of the DFT code that needed more memory (165 atoms): 4,490 s on 16 vCPUs (Intel Xeon).", "r²SCAN+rVV10 single point, with a search for lower electronic states, 11 runs (151 to 165 atoms): 499 to 4,288 s each on 32 vCPUs (AMD EPYC, Intel Xeon).", "r²SCAN+rVV10 relaxation, with the learned potential PET-MAD choosing the steps, 6 runs (151 to 165 atoms): 1,183 to 5,051 s each on 32 vCPUs (AMD EPYC, Intel Xeon).", "r²SCAN+rVV10 single point, with a search for lower electronic states, 11 runs (144 to 165 atoms): 1,291 to 5,788 s each on 16 vCPUs (AMD EPYC, Intel Xeon).", "r²SCAN+rVV10 search for a saddle in the DFT code, with the learned potential PET-MAD choosing the steps, 7 runs (151 to 165 atoms): 860 to 3,897 s each on 16 vCPUs (AMD EPYC, Intel Xeon).", "r²SCAN+rVV10 search for a saddle in the DFT code, with the learned potential PET-MAD choosing the steps, 4 runs (151 to 165 atoms): 1,281 to 5,684 s each on 32 vCPUs (AMD EPYC, Intel Xeon).", "rev-vdW-DF2 single point, with a search for lower electronic states, 2 runs (144 to 158 atoms): 689 to 1,168 s each on 16 vCPUs (AMD EPYC, Intel Xeon).", "optB88-vdW single point, with a search for lower electronic states, 2 runs (144 to 158 atoms): 1,009 to 1,563 s each on 16 vCPUs (AMD EPYC, Intel Xeon).", "rev-vdW-DF2 single point of a molecule in the DFT code, with a search for lower electronic states (7 atoms): 16 s on 8 vCPUs (AMD EPYC).", "optB88-vdW single point of a molecule in the DFT code, with a search for lower electronic states (7 atoms): 19 s on 8 vCPUs (AMD EPYC).", "rev-vdW-DF2 single point, with a search for lower electronic states, 9 runs (151 to 165 atoms): 375 to 1,983 s each on 32 vCPUs (AMD EPYC, Intel Xeon).", "optB88-vdW single point, with a search for lower electronic states, 9 runs (151 to 165 atoms): 399 to 1,585 s each on 32 vCPUs (AMD EPYC, Intel Xeon)."]}